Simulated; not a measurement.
{"title": "HCl breaking the last Si–Si back bond of (*Si)SiF₃, on Si(111), with one F on each top Si atom (after 2 F₂)", "sort": "cleavage of the last back bond", "process": "chemical etching, by neutral molecules or atoms in a vacuum, with no ions, light or solvent", "equation": "(*Si)SiF₃ + HCl(g) → *SiH + SiClF₃(g)", "notation": "A star marks an atom that is bound to the rest of the solid, a dot a dangling bond, and (g) one molecule or atom in the gas.", "surface": "Si(111), with one F on each top Si atom. The surface had already been through (*Si)₃SiF + F₂(g) → (*Si)₂SiF₂ + *SiF. Then came (*Si)₂SiF₂ + F₂(g) → (*Si)SiF₃ + *SiF. Each earlier step gave the lowest such product that a search found, whatever its barrier. A freer search of one of those steps ended with another bond broken, and the search for this step didn't start from that form, whatever its energy.", "molecules": ["HCl, hydrogen chloride"], "series": [{"series": "A molecule breaks one of a surface atom's bonds (the proton's relay: none; the surface: Si(111), with one F on each top Si atom; the site: 1; the bond: to *Si (a back bond); the atom's end groups: F₃; the atom's bonds to the solid: 1; the earlier steps: 2 × F₂)", "what_changes": "the etchant", "here": "HCl"}, {"series": "A molecule breaks one of a surface atom's bonds (the etchant: HCl; the proton's relay: none; the atom's end groups: F₃; the atom's bonds to the solid: 1; the earlier steps: 2 × F₂; the kind of bond: one to the solid)", "what_changes": "the surface and its site", "here": "Si(111), with one F on each top Si atom; site 1; (*Si)SiF₃; bond to *Si (a back bond)"}, {"series": "A molecule breaks one of a surface atom's bonds (the etchant: HCl; the proton's relay: none; the surface: Si(111), with one F on each top Si atom; the site: 1; the atom's end groups at first: F; the kind of bond: one to the solid; the earlier steps' gas: F₂)", "what_changes": "the number of earlier steps on that atom", "here": "2, (*Si)SiF₃, bond to *Si (a back bond)"}], "method": {"slab": "The slab was cut from the bulk crystal, with 3 bilayers and an H-capped back. The lowest bilayer and its H are held. For this record DFT relaxed all but the 27 held atoms of the slab's 76 (Si₅₄H₉F₁₃), in a periodic cell of 11.53 by 11.53 Å at 120° (1.15 nm²) that is 27.5 Å high. The cell's sides and the held atoms' places were set beforehand, with our DFT code, another plane-wave PAW code.", "dft": "Plane-wave PAW DFT in VASP 6.6.1, with a cutoff of 500 eV, a 2×2 mesh of k-points shifted from Γ by 0.5 and 0.5 of a step, Gaussian smearing of 0.01 eV and a dipole correction. Each gas is one molecule in a box, at the same cutoff. The PAW datasets are VASP's Cl_h, F_GW_new, H_GW and Si, whose projectors are applied in real space on slabs. Structures were converged on r²SCAN+rVV10's own forces, to 0.03 eV/Å unless a doubt says otherwise, by our optimiser, in which a learned potential only chooses the next point. A few later relaxations took BFGS steps instead. Each energy is then a single point from a fresh start, with its total moment held at a whole number. Where a closed shell on a slab had orbitals that polarise easily, or a narrow gap, a start with opposed moments was tried too, and a triplet if that won, if the gap was narrow or, in r²SCAN+rVV10, if one atom had filled and empty levels close together. A molecule with a small gap was tried at other total moments. Other methods began from r²SCAN+rVV10's moments, and on a slab kept an open shell's total. The lowest state is given, and that search can miss a lower one. The values in HSE06-D3(BJ), rev-vdW-DF2 and RPBE are such single points on r²SCAN+rVV10's structures, and not those methods' own minima or saddles. RPBE has no dispersion term, so can put a state that dispersion binds, as it does a large adsorbed molecule, far too high. Short launches in RPBE start each run, seed its spins, and print the charges of r²SCAN+rVV10's orbitals, which they then hold still. Their energies and forces, of which VASP can warn, aren't used. HSE06's exact exchange is on VASP's coarser grid (PRECFOCK = Fast), which by an estimate puts about 1% of such cases off by 0.02 to 0.05 eV, or over 10% of a small value.", "search": "Paths were searched with the potential PET-MAD (PET-MAD-S 1.6, learned from r²SCAN without spin), with D3(BJ) added. From 1 choice of reacting atoms it relaxed 107 poses with the bonds half made, tried to climb from 13 of them to saddles, and drove the bonds from 10 other starts, and found 3 paths, repeats included. 2 of the lowest paths were then tried in DFT. The record gives one that runs downhill from the gas if there is one, and otherwise the lowest, preferring those without side reactions. Each saddle has a negative curvature in DFT, and was followed down on both sides. A lower path, or another reaction altogether, may exist. Any barrier between the gas and the path's start wasn't searched for in DFT. Beside those counts, a second search from 28 new starts, with another learned potential, offered DFT one further path. The lowest product was also sought by a second search, from new starts.", "zero_point_terms": "They are harmonic, from the vibrations of 10 atoms at and around the reacting bonds, with all the others held. DFT's are from central differences of 0.03 Å, which soften the turning of an X–H, so that a free H₂'s or HF's reads up to about 200i cm⁻¹. "}, "known_errors": ["Where 17 saddles from the same search were set against experiments, mostly for small molecules on silicon and metals, r²SCAN+rVV10's energy from the gas was off by 0.38 eV on average (70% of their mean size), and too low in 16. Against seven measured activation energies of eliminations from silanes, halodisilanes and germanes in the gas, r²SCAN+rVV10 with zero-point terms was off by 0.18 eV on average (8%), and missed our mark on the changes between like reactions (0.28 eV off, or about 100% of their mean size). On those molecules ωB97M-V (7%) and CCSD(T) (5%) met our marks. The highest step of one atom's removal didn't predict the measured activation energies of eight whole etches of Si and SiO₂, and missed our mark. Three of those, all by halogens or their atoms, had a stage for which no path to a stable product was found, and the other five were off by 0.8 eV on average (about 80%). These checks, and any counts of repeated searches, are from calculations in our DFT code, another code. The quickest 26 of 28 steps that were searched afresh in both codes had the same sort of outcome, though in one a search found only a part of the path. Their r²SCAN+rVV10 barriers and other energies differed by a mean 0.018 eV (under 2%), and by at most 0.05 eV but for two reaction energies (0.13 and 0.28 eV), whose searches probably found different products. The other 2 weren't compared.", "In a random 44 steps with a whole barrier, a harder search from another seed moved that by a mean 0.04 eV (3%), and lowered no highest saddle by over 0.05 eV, but in two it found only a barrier 0.3 or 0.5 eV (5 or 48%) higher. Of eight with a partial or stray path, it lowered one by 1.05 eV (75% of those barriers' mean). Of 11 with no barrier, it gave a saddle in one. ", "Energies are electronic ones, extrapolated to no smearing, with no zero-point, thermal or entropy terms and no spin–orbit coupling. They hold for this slab and coverage, and the slab's size wasn't varied for this case.", "A surface that earlier steps prepared may not be in its lowest form. ", "The earlier steps leave the group in a pit, where its neighbours' new atoms can press on it, and its leaving relieves that strain. "], "doubts": ["The full, ordered layer is an idealised ending.", "In the surface before the step F74 lies 2.4 Å under Si46, where it may not get directly from the gas.", "Some of these results are doubtful; see the notes after them."], "reacting_bonds": {"mechanism_searched": "The reacting Si atom gains Cl, and the Si atom from which it parts gains H.", "site_and_mechanism": "directly", "bonds_to_form": ["Si46–Cl77", "Si43–H78"], "bonds_to_break": ["Cl77–H78", "Si46–Si43"]}, "outcome": "Two saddles were found on the path.", "values": [{"quantity": "barrier", "definition": "The energy of saddle 1 less that of the path's start. It's the path's largest rise from a minimum to a later saddle.", "eV": {"r²SCAN+rVV10": 1.57, "HSE06-D3(BJ)": 1.75, "rev-vdW-DF2": 1.46, "RPBE": 1.83}, "agreement": "The slab's 3 methods with dispersion span 0.29 eV, or 18% of r²SCAN+rVV10's value.", "zero_point_term_to_add_eV": {"r²SCAN+rVV10": -0.05}}, {"quantity": "saddle's energy from the gas", "definition": "The energy of saddle 1 less that of the reactants apart. It's negative where the saddle lies below the gas's level.", "eV": {"r²SCAN+rVV10": 1.45, "HSE06-D3(BJ)": 1.68, "rev-vdW-DF2": 1.36, "RPBE": 2.13}, "agreement": "The slab's 3 methods with dispersion agree on the sign, and span 0.32 eV, or 22% of r²SCAN+rVV10's value. RPBE, without dispersion, has the same sign as r²SCAN+rVV10.", "zero_point_term_to_add_eV": {"r²SCAN+rVV10": -0.02}}, {"quantity": "reverse barrier", "definition": "The energy of saddle 1 less that of the path's end. It's the largest such rise on the way back from the path's end.", "eV": {"r²SCAN+rVV10": 2.55, "HSE06-D3(BJ)": 2.8, "rev-vdW-DF2": 2.43, "RPBE": 3.18}, "agreement": "The slab's 3 methods with dispersion span 0.37 eV, or 15% of r²SCAN+rVV10's value.", "zero_point_term_to_add_eV": {"r²SCAN+rVV10": -0.09}}, {"quantity": "largest rise", "definition": "Each method's own largest rise from one state to a later one, between the reactants and the products, among the states that it calculated. In r²SCAN+rVV10 it's from the path's start to saddle 1.", "eV": {"r²SCAN+rVV10": 1.57, "HSE06-D3(BJ)": 1.75, "rev-vdW-DF2": 1.46, "RPBE": 2.13}, "agreement": "The slab's 3 methods with dispersion span 0.29 eV, or 18% of r²SCAN+rVV10's value.", "zero_point_term_to_add_eV": {"r²SCAN+rVV10": -0.05}}, {"quantity": "adsorption energy", "definition": "The energy of the path's start less that of the reactants apart. It's negative where the gas binds, before it reacts. Only places near the reacting sites were searched.", "eV": {"r²SCAN+rVV10": -0.12, "HSE06-D3(BJ)": -0.07, "rev-vdW-DF2": -0.09, "RPBE": 0.3}, "agreement": "The slab's 3 methods with dispersion agree on the sign, and span 0.05 eV, or 42% of r²SCAN+rVV10's value. RPBE, without dispersion, has the opposite sign to r²SCAN+rVV10.", "zero_point_term_to_add_eV": {"r²SCAN+rVV10": 0.03}}, {"quantity": "reaction energy", "definition": "The energy of the products apart less that of the reactants apart. It's negative where the step releases energy. The surface after was relaxed from this path's end, and may not be in its lowest form.", "eV": {"HSE06-D3(BJ)": -0.73, "rev-vdW-DF2": -0.7, "RPBE": -1.43}, "zero_point_term_to_add_eV": {"r²SCAN+rVV10": 0.06}}, {"quantity": "reaction energy to the lowest product found", "definition": "The same equation's energy, to the lowest product of a separate search over sites and conformers, which was built by rule and relaxed by DFT. No path to that product was calculated. This case's series take this value. Its route or site: directly. In it Si43 is bonded to H78, Si52, Si47 and Si28; H78 is bonded to Si43.", "eV": {"r²SCAN+rVV10": -1.33, "HSE06-D3(BJ)": -1.35, "rev-vdW-DF2": -1.29, "RPBE": -1.93}, "agreement": "The slab's 3 methods with dispersion agree on the sign, and span 0.06 eV, or 5% of r²SCAN+rVV10's value. RPBE, without dispersion, has the same sign as r²SCAN+rVV10."}, {"quantity": "reaction energy before anything leaves", "definition": "The energy of the path's end less that of the reactants apart. In r²SCAN+rVV10 the path's end lies 0.67 eV above the lowest adsorbed product found.", "eV": {"r²SCAN+rVV10": -1.1, "HSE06-D3(BJ)": -1.12, "rev-vdW-DF2": -1.07, "RPBE": -1.06}, "agreement": "The slab's 3 methods with dispersion agree on the sign, and span 0.05 eV, or 5% of r²SCAN+rVV10's value. RPBE, without dispersion, has the same sign as r²SCAN+rVV10.", "zero_point_term_to_add_eV": {"r²SCAN+rVV10": 0.07}}, {"quantity": "desorption energy of what leaves", "definition": "The energy of the products apart less that of the path's end. It includes the surface's relaxation afterwards, and no barrier to it was searched for. In r²SCAN+rVV10 its surface after the step lies 0.70 eV above the lowest product found, so a better way to the gas may need up to that much less. In r²SCAN+rVV10 the path's end lies 0.67 eV above the lowest adsorbed product found.", "eV": {"r²SCAN+rVV10": 0.47, "HSE06-D3(BJ)": 0.39, "rev-vdW-DF2": 0.37, "RPBE": -0.37}, "agreement": "The slab's 3 methods with dispersion agree on the sign, and span 0.10 eV, or 21% of r²SCAN+rVV10's value. RPBE, without dispersion, has the opposite sign to r²SCAN+rVV10.", "zero_point_term_to_add_eV": {"r²SCAN+rVV10": -0.02}}, {"quantity": "reaction energy to the lowest adsorbed product found", "definition": "The energy of a lower form of the path's end less that of the reactants apart. DFT had met it in this case's searches, and relaxed it again, but no path to it is given. The atoms that are to leave lie up to 2.6 Å from their places at the path's end, and the others up to 3.5 Å. No bond's length differs by over 15%.", "eV": {"r²SCAN+rVV10": -1.78, "HSE06-D3(BJ)": -1.75, "rev-vdW-DF2": -1.67, "RPBE": -1.62}, "agreement": "The slab's 3 methods with dispersion agree on the sign, and span 0.11 eV, or 6% of r²SCAN+rVV10's value. RPBE, without dispersion, has the same sign as r²SCAN+rVV10.", "zero_point_term_to_add_eV": {"r²SCAN+rVV10": 0.08}}, {"quantity": "desorption energy from the lowest adsorbed product found", "definition": "The energy of the products apart less that of this adsorbed product. It includes the surface's relaxation afterwards, and no barrier to it was searched for. Here the surface was relaxed from this product, and in r²SCAN+rVV10 lies 0.70 eV below the path's own surface after the step.", "eV": {"r²SCAN+rVV10": 0.44, "HSE06-D3(BJ)": 0.4, "rev-vdW-DF2": 0.38, "RPBE": -0.31}, "agreement": "The slab's 3 methods with dispersion agree on the sign, and span 0.06 eV, or 14% of r²SCAN+rVV10's value. RPBE, without dispersion, has the opposite sign to r²SCAN+rVV10.", "zero_point_term_to_add_eV": {"r²SCAN+rVV10": -0.02}}], "rate_constants": {"about": "log₁₀ of rates in s⁻¹ over one saddle at one site, by harmonic transition-state theory. Each takes its method's energies, and r²SCAN+rVV10's quantum vibrations of the atoms that the zero-point terms cover, with those under 50 cm⁻¹ raised to that. The spread is that of the methods with dispersion. It isn't the whole error, since tunnelling, other paths, anharmonic motion and the other atoms' entropy are left out. None is given where a barrier is too low for the theory, or from a molecule that the method binds by under 3kT. They haven't been checked against measurements, and aren't rates of growth or etching.", "tables": [{"of": "From the gas over saddle 1. It's for a free site and an ideal gas at 1 Torr, and holds while adsorbed molecules mostly desorb again. None is given where they would mostly fill the site.", "rates": [{"celsius": 25, "log10_per_second": {"r²SCAN+rVV10": -21.5, "HSE06-D3(BJ)": -25.4, "rev-vdW-DF2": -20.1, "RPBE": -32.9}, "spread_in_decades": 5.3}, {"celsius": 250, "log10_per_second": {"r²SCAN+rVV10": -11.1, "HSE06-D3(BJ)": -13.3, "rev-vdW-DF2": -10.3, "RPBE": -17.6}, "spread_in_decades": 3.0}, {"celsius": 600, "log10_per_second": {"r²SCAN+rVV10": -5.4, "HSE06-D3(BJ)": -6.7, "rev-vdW-DF2": -4.9, "RPBE": -9.3}, "spread_in_decades": 1.8}]}, {"of": "From the path's start over saddle 1. The molecule can desorb instead, so this doesn't rank gases by how readily they react.", "rates": [{"celsius": 25, "log10_per_second": {"r²SCAN+rVV10": -14.0, "HSE06-D3(BJ)": null, "rev-vdW-DF2": null, "RPBE": null}}]}, {"of": "Backwards from the path's end over saddle 1. The molecule can desorb instead, so this doesn't rank gases by how readily they react.", "rates": [{"celsius": 25, "log10_per_second": {"r²SCAN+rVV10": -29.8, "HSE06-D3(BJ)": -33.9, "rev-vdW-DF2": -27.8, "RPBE": null}, "spread_in_decades": 6.1}, {"celsius": 250, "log10_per_second": {"r²SCAN+rVV10": -11.7, "HSE06-D3(BJ)": -14.0, "rev-vdW-DF2": -10.5, "RPBE": null}, "spread_in_decades": 3.5}, {"celsius": 600, "log10_per_second": {"r²SCAN+rVV10": -2.0, "HSE06-D3(BJ)": -3.4, "rev-vdW-DF2": -1.3, "RPBE": null}, "spread_in_decades": 2.1}]}]}, "notes": ["Where two minima follow each other on the path, the saddle between them wasn't located. They can differ in conformation or in bonding."], "states": {"about": "All of these are r²SCAN+rVV10's, unless a key names another method. An atom's number is its place in the cell, and a bonded neighbour is any atom within about 1.3 times the sum of the covalent radii, which at a saddle can be a mere contact. Energies count from the surface before the step, with any arriving gas far away. An imaginary wavenumber is from DFT's curvature along a direction that the optimiser's model gave, so its size is roughly a lower limit. Stiff vibrations are the harmonic ones above 1300 cm⁻¹, of the atoms around the reacting bonds alone. A slab's gap and edges are those of the whole thin slab at its k-points, surface states and underside included, so they aren't the material's own. Those points omit Γ, so they can overstate even the slab's gap, and serve only to compare states. Where a molecule has no bound empty level, its LUMO is a state of its box. The dipole is the whole cell's, and is positive where its positive end is on top. Bader's charges are left out where their basins were doubtful, and on a slab with covalent bonds between like atoms, where their signs can mislead. Hirshfeld's are on another scale, and are usually several times smaller. ", "in_order": [{"state": "the surface before the step", "is": "a minimum", "lengths_Å": {"Si46–Si43": 2.37}, "bonded_neighbours_Å": {"Si43": "Si52 2.34, Si47 2.34, Si46 2.37, Si28 2.47", "Si46": "F64 1.58, F75 1.58, F73 1.58, Si43 2.37"}, "hirshfeld_charges_e": {"Si43": 0.0, "Si46": 0.47}, "gap_eV": {"r²SCAN+rVV10": 1.5, "HSE06-D3(BJ)": 1.94}, "band_edges_from_the_vacuum_eV": {"r²SCAN+rVV10": {"highest_filled": -7.06, "lowest_empty": -5.55}, "HSE06-D3(BJ)": {"highest_filled": -7.45, "lowest_empty": -5.51}}, "dipole_e_Å": -1.27}, {"state": "the arriving gas", "is": "a molecule of HCl", "lengths_Å": {"Cl77–H78": 1.28}, "stiff_vibrations_per_cm": [2979], "bonded_neighbours_Å": {"Cl77": "H78 1.28", "H78": "Cl77 1.28"}, "hirshfeld_charges_e": {"Cl77": -0.11, "H78": 0.11}, "homo_lumo_gap_eV": {"r²SCAN+rVV10": 7.79, "HSE06-D3(BJ)": 8.3}}, {"state": "the path's start", "is": "a minimum", "energy_eV": -0.12, "lengths_Å": {"Si46–Cl77": 3.75, "Si43–H78": 4.55, "Cl77–H78": 1.28, "Si46–Si43": 2.39}, "stiff_vibrations_per_cm": [2948], "bonded_neighbours_Å": {"Si43": "Si47 2.34, Si52 2.36, Si46 2.39, Si28 2.52", "Si46": "F75 1.57, F64 1.58, F73 1.59, Si43 2.39", "Cl77": "H78 1.28", "H78": "Cl77 1.28"}, "hirshfeld_charges_e": {"Si43": 0.0, "Si46": 0.46, "Cl77": -0.06, "H78": 0.11}, "gap_eV": {"r²SCAN+rVV10": 1.51, "HSE06-D3(BJ)": 1.94}, "dipole_e_Å": -1.18}, {"state": "saddle 1", "is": "a saddle", "energy_eV": 1.45, "lengths_Å": {"Si46–Cl77": 3.35, "Si43–H78": 1.7, "Cl77–H78": 1.84, "Si46–Si43": 2.4}, "angles_deg": {"H78–Cl77–Si46": 60, "Si43–Si46–Cl77": 63, "Cl77–H78–Si43": 123, "Si46–Si43–H78": 89}, "imaginary_wavenumber_per_cm": 527, "stiff_vibrations_per_cm": [1463], "bonded_neighbours_Å": {"Si43": "H78 1.70, Si52 2.38, Si46 2.40, Si28 2.54, Si47 2.63", "Si46": "F75 1.57, F64 1.57, F73 1.59, Si43 2.40", "Cl77": "Si52 2.66", "H78": "Si43 1.70, Si47 1.70"}, "hirshfeld_charges_e": {"Si43": 0.07, "Si46": 0.48, "Cl77": -0.09, "H78": -0.04}, "gap_eV": {"r²SCAN+rVV10": 1.52, "HSE06-D3(BJ)": 1.95}, "dipole_e_Å": -1.36, "other_bonds_since_the_reactants": "Si47–H78 and Si52–Cl77 formed"}, {"state": "intermediate 1", "is": "a minimum", "energy_eV": 1.1, "lengths_Å": {"Si46–Cl77": 3.23, "Si43–H78": 1.6, "Cl77–H78": 2.64, "Si46–Si43": 2.39}, "other_bonds_since_the_reactants": "Si47–H78 and Si52–Cl77 formed, and Si43–Si47 parted"}, {"state": "intermediate 2", "is": "a minimum", "energy_eV": 0.05, "lengths_Å": {"Si46–Cl77": 3.07, "Si43–H78": 1.51, "Cl77–H78": 2.68, "Si46–Si43": 2.41}, "other_bonds_since_the_reactants": "Si47–Cl77 formed, and Si43–Si47 parted"}, {"state": "saddle 2", "is": "a saddle", "energy_eV": 1.32, "lengths_Å": {"Si46–Cl77": 2.25, "Si43–H78": 1.56, "Cl77–H78": 2.76, "Si46–Si43": 2.72}, "angles_deg": {"H78–Cl77–Si46": 87, "Si43–Si46–Cl77": 75, "Cl77–H78–Si43": 84, "Si46–Si43–H78": 105}, "stiff_vibrations_per_cm": [1812], "bonded_neighbours_Å": {"Si43": "H78 1.56, Si52 2.38, Si28 2.46, Si47 2.58, Si46 2.72", "Si46": "F75 1.57, F64 1.58, F73 1.61, Cl77 2.25, Si43 2.72", "Cl77": "Si46 2.25, Si47 2.61", "H78": "Si43 1.56, Si47 1.82"}, "hirshfeld_charges_e": {"Si43": 0.04, "Si46": 0.5, "Cl77": 0.01, "H78": -0.07}, "gap_eV": {"r²SCAN+rVV10": 1.45, "HSE06-D3(BJ)": 1.87}, "dipole_e_Å": -1.25, "other_bonds_since_the_reactants": "Si47–Cl77 and Si47–H78 formed"}, {"state": "the path's end", "is": "a minimum", "energy_eV": -1.1, "lengths_Å": {"Si46–Cl77": 1.99, "Si43–H78": 1.51, "Cl77–H78": 6.29, "Si46–Si43": 4.79}, "stiff_vibrations_per_cm": [2010], "bonded_neighbours_Å": {"Si43": "H78 1.51, Si52 2.33, Si47 2.33, Si28 2.34", "Si46": "F64 1.56, F75 1.57, F73 1.58, Cl77 1.99", "Cl77": "Si46 1.99", "H78": "Si43 1.51"}, "hirshfeld_charges_e": {"Si43": 0.04, "Si46": 0.58, "Cl77": -0.03, "H78": -0.1}, "gap_eV": {"r²SCAN+rVV10": 1.52, "HSE06-D3(BJ)": 1.95}, "dipole_e_Å": -0.98}, {"state": "the surface after the step", "is": "a minimum", "lengths_Å": {"Si43–H78": 1.51}, "stiff_vibrations_per_cm": [2011], "bonded_neighbours_Å": {"Si43": "H78 1.51, Si47 2.32, Si52 2.33, Si28 2.33", "H78": "Si43 1.51"}, "hirshfeld_charges_e": {"Si43": 0.04, "H78": -0.1}, "gap_eV": {"r²SCAN+rVV10": 1.51, "HSE06-D3(BJ)": 1.94}, "band_edges_from_the_vacuum_eV": {"r²SCAN+rVV10": {"highest_filled": -6.85, "lowest_empty": -5.34}, "HSE06-D3(BJ)": {"highest_filled": -7.21, "lowest_empty": -5.27}}, "dipole_e_Å": -1.14}, {"state": "the leaving gas", "is": "a molecule of SiClF₃", "lengths_Å": {"Si46–Cl77": 2.0}, "bonded_neighbours_Å": {"Si46": "F64 1.57, F75 1.57, F73 1.57, Cl77 2.00", "Cl77": "Si46 2.00"}, "hirshfeld_charges_e": {"Si46": 0.6, "Cl77": -0.06}, "homo_lumo_gap_eV": {"r²SCAN+rVV10": 8.68, "HSE06-D3(BJ)": 9.21}}]}, "structures": {"about": "Positions in Å of the reacting groups and the atoms that hold them, with the vacuum along +z. The minima and saddles are r²SCAN+rVV10's. The slab is periodic in its plane, so two bonded atoms may be printed a cell apart.", "the path's start": "Si28 1.99 5.55 11.65; Si43 1.83 5.67 14.16; Si46 3.17 5.17 16.07; Si47 1.70 7.97 14.55; Si52 -0.07 4.35 14.61; F64 3.29 6.55 16.84; F73 4.69 4.69 16.01; F75 2.41 4.17 17.02; Cl77 0.17 6.45 17.91; H78 0.65 7.62 18.09", "saddle 1": "Si28 1.99 5.56 11.63; Si43 1.86 5.55 14.16; Si46 3.14 5.26 16.17; Si47 1.72 8.15 14.58; Si52 -0.08 4.32 14.77; F64 3.21 6.63 16.93; F73 4.66 4.81 16.05; F75 2.43 4.20 17.08; Cl77 -0.02 6.32 16.52; H78 0.92 6.70 14.98", "saddle 2": "Si28 1.99 5.54 11.56; Si43 1.79 5.61 14.01; Si46 2.59 5.74 16.61; Si47 1.71 8.08 14.71; Si52 -0.10 4.27 14.56; F64 3.00 6.69 17.80; F73 4.07 5.52 16.01; F75 2.17 4.32 17.12; Cl77 0.55 6.67 16.57; H78 0.79 6.79 13.82", "the path's end": "Si28 1.99 5.53 11.37; Si43 1.40 5.81 13.62; Si46 4.11 4.68 17.40; Si47 1.87 7.87 14.61; Si52 -0.06 4.29 14.60; F64 4.88 5.44 18.52; F73 3.62 5.74 16.34; F75 5.12 3.74 16.65; Cl77 2.58 3.65 18.14; H78 0.17 6.50 13.08"}, "notes_on_the_results": {"doubts": ["By intermediate 1, Si43–Si47 parted too. The equation doesn't show that, and the energies include it.", "Another proposed path, which might be lower, came to nothing in DFT. It reacted in another way first.", "The surface after the step has H78 on the far side of Si43 from the bond that parted. "]}, "run_times": ["search for the lowest product with the learned potential PET-MAD and D3(BJ), 4 runs (74 to 78 atoms): 116 to 218 s each on 16 vCPUs (AMD EPYC, Intel Xeon).", "r²SCAN+rVV10 relaxation in VASP, with the learned potential PET-MAD choosing the steps (72 atoms): 575 s on 16 vCPUs (AMD EPYC).", "r²SCAN+rVV10 single point in VASP, after a rough start in RPBE, 25 runs (72 to 78 atoms): 260 to 673 s each on 32 vCPUs (AMD EPYC, Intel Xeon).", "r²SCAN+rVV10 relaxation of a molecule in VASP, with the learned potential PET-MAD choosing the steps, 4 runs (2 to 5 atoms): 57 to 207 s each on 8 vCPUs (AMD EPYC, Intel Xeon).", "r²SCAN+rVV10 single point of a molecule in VASP, after a rough start in RPBE, 4 runs (2 to 5 atoms): 91 to 104 s each on 8 vCPUs (AMD EPYC).", "r²SCAN+rVV10 relaxation in VASP, with the learned potential PET-MAD choosing the steps, 16 runs (73 to 78 atoms): 238 to 778 s each on 32 vCPUs (AMD EPYC, Intel Xeon).", "relaxations with the learned potential PET-MAD and D3(BJ) (76 atoms): 136 s on 8 vCPUs (AMD EPYC).", "search for the step's paths with the learned potential PET-MAD and D3(BJ) (78 atoms): 2,308 s on 16 vCPUs (AMD EPYC).", "starts for a second search with the learned potential PET-MAD and D3(BJ) (78 atoms): 277 s on 8 vCPUs (AMD EPYC).", "searches for saddles and their ends with a learned potential, and not DFT (78 atoms): 119 s on one shared H100.", "single points on a second search's paths with the learned potential PET-MAD and D3(BJ) (78 atoms): 53 s on 4 vCPUs (AMD EPYC).", "r²SCAN+rVV10 search for saddles and their ends in VASP, with the learned potential PET-MAD choosing the steps (78 atoms): 17,621 s on 32 vCPUs (AMD EPYC).", "first guesses at the step's saddles with the learned potential PET-MAD and D3(BJ) (78 atoms): 303 s on 16 vCPUs (AMD EPYC).", "relaxations with a learned potential, and not DFT (73 atoms): 21 s on one shared H100.", "checks of the proposed structures with the learned potential PET-MAD and D3(BJ) (78 atoms): 21 s on 8 vCPUs (AMD EPYC).", "rev-vdW-DF2 single point in VASP, after a rough start in RPBE, 9 runs (73 to 78 atoms): 199 to 480 s each on 16 vCPUs (AMD EPYC, Intel Xeon).", "RPBE single point in VASP, after a rough start in RPBE, 9 runs (73 to 78 atoms): 146 to 309 s each on 16 vCPUs (AMD EPYC, Intel Xeon).", "HSE06-D3(BJ) single point in VASP, after a rough start in RPBE, 9 runs (73 to 78 atoms): 676 to 2,369 s each on 32 vCPUs (AMD EPYC, Intel Xeon).", "rev-vdW-DF2 single point of a molecule in VASP, after a rough start in RPBE, 2 runs (2 to 5 atoms): 35 to 48 s each on 8 vCPUs (AMD EPYC).", "RPBE single point of a molecule in VASP, after a rough start in RPBE, 2 runs (2 to 5 atoms): 22 to 26 s each on 8 vCPUs (AMD EPYC).", "HSE06-D3(BJ) single point of a molecule in VASP, after a rough start in RPBE, 2 runs (2 to 5 atoms): 31 to 37 s each on 8 vCPUs (AMD EPYC).", "r²SCAN+rVV10 force constants by finite differences in VASP, 8 runs (73 to 78 atoms): 2,456 to 9,346 s each on 32 vCPUs (AMD EPYC, Intel Xeon).", "r²SCAN+rVV10 force constants by finite differences in VASP, 2 runs (2 to 5 atoms): 359 to 818 s each on 8 vCPUs (AMD EPYC).", "r²SCAN+rVV10 relaxation in VASP, by BFGS steps, 2 runs (73 to 78 atoms): 1,296 to 1,649 s each on 32 vCPUs (AMD EPYC, Intel Xeon)."]}